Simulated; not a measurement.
{"formula": "Ca2MgZnN", "space_group": "P4/mmm", "property": "plasma frequency and Fermi velocity", "method": {"name": "r²SCAN", "program": "The DFT code and BoltzTraP2 26.3.1", "known_error": "In our tests on 28 metals, its plasma frequencies missed the measured ones by 13% in the median and were mostly too high, most of all in the magnets Fe and FeSn, at 1.7 and 2.6 times the measured."}, "notes": ["BoltzTraP2 interpolated the bands from 1190 irreducible k-points. The sums over the Fermi surface are at 300 K, without spin–orbit coupling, averaged over magnetic domains. The plasma frequency is Drude's, unscreened. All electrons are taken to have one mean free path λ, which isn't calculated. Correlations that make electrons heavier are left out.", "These are the figures of the magnetic order that is given, and can change much with that order."], "caution": "The crystal's structure or ground state is in some doubt; see the notes after the results.", "values": {"plasma_frequency_eV": 3.21, "rms_fermi_velocity_1e5_m_per_s": 4.53, "resistivity_times_mean_free_path_1e-16_ohm_m2": 23.6, "lowest_plasma_frequency_eV": 2.77, "highest_plasma_frequency_eV": 3.95, "resistivity_times_mean_free_path_along_best_axis_1e-16_ohm_m2": 15.5, "resistivity_times_mean_free_path_along_worst_axis_1e-16_ohm_m2": 31.9}, "structure": {"cell": {"a": 4.934, "c": 4.193}, "sites": [["Ca", "2e", 0, 0.5, 0.5], ["Mg", "1a", 0, 0, 0], ["Zn", "1c", 0.5, 0.5, 0], ["N", "1b", 0, 0, 0.5]], "relaxed_in": "r²SCAN", "starting_structure": "a calculated one from the Alexandria database"}, "ground_state": {"method": "r²SCAN", "program": "dft", "energy_above_hull_meV_per_atom": 110, "magnetic_order": "antiferromagnetic"}, "notes_on_the_results": {"notes": ["The plasma frequency is 2.77 eV in the ab plane and 3.95 along c, with a root mean square of 3.21. On their own k-mesh, these sums have 0.39 states per eV and atom at the Fermi level.", "The resistivity times λ is 31.9 × 10⁻¹⁶ Ω m² in the ab plane and 15.5 along c, with a harmonic mean of 23.6.", "The remaining notes are on the crystal's structure and ground state.", "Only some starts reach its moments, and DFT often gives such a metal moments that the real one lacks, so this one's may not be real.", "In its magnetic order, a distortion strains the crystal by up to 0.3%, which is averaged out in the structure that is given."]}, "run_times": {"this_property": ["r²SCAN single point with band energies, 7 runs (10 atoms, 432 k-points, spin-polarised): from 32 s (bands at 1,190 k-points) to 65 s (bands at 452 k-points) on 16 vCPUs, summing to 5.2 min.", "BoltzTraP2, band interpolation and Boltzmann transport, 4 runs (10 atoms): from 7 s (10 bands, 75 irreducible k-points) to 16 s (12 bands, 1,190 irreducible k-points) on 4 vCPUs (AMD EPYC), summing to 39 s.", "Together these used 85 vCPU-minutes."]}}